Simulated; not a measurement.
{"material": "amorphous Hf₈₄Al₈La₈ oxide", "family": "amorphous high-κ oxides", "design": {"base": "Hf", "second": "La", "second_percent": 8, "third": "Al", "third_percent": 8, "fourth": null, "fourth_percent": 0, "nitrogen": 0}, "nominal_atomic_percent": {"Al": 2.74, "Hf": 28.77, "La": 2.74, "O": 65.75}, "method": "One cell of this glass, which learned potentials quenched from the melt and DFT then relaxed. One cell's values scatter about the glass's. Springs kept the hot anions from pairing. So fast a quench leaves more disorder than a real glass has, and the composition may really crystallise or unmix. VASP then calculated the cells in r²SCAN+rVV10 at one k-point, without spin. A cell counts as relaxed if no force is over 0.15 eV/Å. A learned potential proposes how the ions follow a strain or a field, and directions in which it slides are pinned. That can leave one cell's modulus a fifth too high. The moduli are Voigt's averages, an upper bound. Neighbours are counted within 1.32 times the cation's usual distance to its three nearest anions, and their means are over the cations. The mean bond length averages each kind of bond's median. The formation energy is from the elements' crystals and molecules, whose runs had their own cutoff and k-meshes, with no correction. The electrons' responses are plain r²SCAN's. The spectrum is of independent electrons on a finer mesh, with the empty bands raised by HSE06's shift. Tauc's line is fitted where α is 30,000 to 200,000 per cm, and no gap is given where it ends well below the cells' lowest transitions. The index is at 633 nm, from ε∞ in a finite field, with that spectrum's dispersion.", "check_against_measurements": {"summary": "Against measurements on dense films and bulk glasses of oxides and oxynitrides, this method's mean error, and its root-mean-square error in a change, were: density 1% low and 5% (45 cases); Young's modulus 18% low and 21% (29 cases); index 1% high and 3% (34 cases); dielectric constant κ 3% low and 37% (76 cases); Tauc gap 13% low and 23% (31 cases, and 1 with no value). Over amorphous materials of all sorts, they were 1% high and 2% for 50 bond lengths, and 1% high and 13% for 53 coordination numbers. No formation energy or thermal conductivity was compared.", "properties": {"density": {"bar": "met", "least_change_taken_as_resolved": "12%"}, "Young's modulus": {"bar": "missed, with an error in a change of 21% (23% among films), against a bar of 11% and 64% for predicting no change", "least_change_taken_as_resolved": "26%"}, "refractive index": {"bar": "missed, with an error in a change of 4.1% among films, against a bar of 3.5% and 19% for predicting no change", "least_change_taken_as_resolved": "7%"}, "dielectric constant κ": {"bar": "missed, with an error in a change of 37% (45% among films), against a bar of 15% and 90% for predicting no change", "least_change_taken_as_resolved": "57%"}, "Tauc gap": {"bar": "missed, with an error in a change of 23%, against a bar of 9% and 39% for predicting no change", "least_change_taken_as_resolved": "26%"}, "mean bond length": {"bar": "missed, with an error in a change of 2.7% among films, against a bar of 2% and 22% for predicting no change", "least_change_taken_as_resolved": "4%"}, "mean coordination number": {"bar": "missed, with an error in a change of 13% (15% among films), against a bar of 10% and 69% for predicting no change", "least_change_taken_as_resolved": "17%"}}}, "atoms_in_the_cell": {"Al": 3, "Hf": 29, "La": 3, "O": 67}, "density_g_per_cm3": 8.593, "youngs_modulus_gpa": 167.052, "mean_coordination": 6.257, "mean_bond_length_angstrom": 2.128, "formation_energy_ev_per_atom": -3.709, "bulk_modulus_gpa": 139.991, "shear_modulus_gpa": 64.196, "failures": [], "structure_from_the_learned_potential": {"cubic_cell_side_angstrom": 10.965, "positions_angstrom": {"Al": [[4.571, 3.57, 8.134], [5.857, 9.737, 7.424], [2.363, 2.752, 9.936]], "Hf": [[1.505, 6.584, 1.544], [5.493, 10.415, 1.083], [3.476, 8.69, 9.858], [4.009, 5.543, 3.296], [3.031, 10.959, 7.399], [4.383, 5.662, 10.873], [8.855, 1.573, 1.22], [6.998, 1.536, 9.18], [6.946, 2.206, 5.95], [10.581, 3.728, 10.623], [2.124, 8.678, 4.497], [10.056, 6.957, 10.433], [10.353, 9.693, 1.98], [0.33, 5.503, 4.826], [7.288, 4.439, 0.727], [1.453, 5.123, 8.084], [3.395, 3.257, 5.454], [1.156, 3.516, 2.473], [4.373, 6.559, 6.947], [2.474, 0.05, 2.176], [5.225, 9.045, 4.721], [7.745, 10.784, 3.728], [7.448, 4.962, 8.487], [7.066, 7.626, 2.081], [7.912, 7.416, 5.681], [8.854, 4.325, 3.551], [7.945, 9.4, 10.141], [8.643, 10.461, 7.05], [5.654, 2.354, 2.537]], "La": [[0.141, 0.083, 9.63], [0.398, 8.334, 7.4], [0.242, 1.055, 5.079]], "O": [[10.623, 10.925, 7.175], [0.921, 10.698, 0.951], [4.522, 9.898, 8.598], [7.031, 0.702, 1.888], [7.349, 9.147, 8.246], [9.335, 8.686, 6.245], [4.291, 1.066, 1.793], [5.563, 5.02, 7.785], [6.092, 9.539, 2.88], [2.853, 7.096, 0.125], [9.158, 10.514, 0.541], [7.999, 5.703, 2.149], [0.891, 3.455, 9.111], [0.066, 7.969, 1.076], [2.626, 7.101, 3.142], [6.251, 8.667, 0.441], [10.058, 3.345, 1.661], [3.742, 7.854, 5.343], [0.425, 4.628, 6.566], [6.533, 7.32, 4.107], [2.46, 1.566, 6.062], [10.58, 3.401, 4.183], [2.802, 4.891, 1.721], [2.47, 6.805, 7.553], [7.684, 2.657, 10.783], [2.468, 1.248, 9.011], [1.976, 9.514, 8.821], [4.65, 10.374, 6.176], [9.921, 8.758, 9.461], [3.464, 4.189, 9.751], [6.499, 10.955, 10.393], [8.952, 4.997, 10.144], [5.229, 2.326, 9.141], [3.085, 4.107, 7.267], [5.074, 2.726, 6.485], [7.649, 3.07, 2.369], [0.751, 7.389, 5.203], [2.104, 4.389, 4.237], [5.419, 3.858, 1.129], [5.84, 7.965, 6.618], [5.22, 6.41, 1.828], [6.283, 1.265, 4.253], [8.086, 6.3, 7.305], [0.866, 9.954, 3.421], [7.698, 3.07, 7.838], [7.654, 3.743, 4.967], [8.623, 8.957, 2.89], [3.526, 9.859, 3.524], [9.555, 0.558, 2.937], [0.448, 5.516, 0.156], [1.884, 9.87, 6.121], [6.36, 5.433, 10.225], [8.709, 0.203, 8.988], [10.064, 1.831, 10.578], [0.263, 5.466, 2.765], [1.731, 1.689, 3.152], [6.744, 0.526, 7.335], [8.369, 7.624, 0.291], [3.591, 9.853, 0.572], [4.471, 3.454, 3.666], [9.247, 6.013, 4.718], [8.647, 0.853, 5.447], [4.51, 7.037, 9.257], [7.175, 9.634, 5.363], [1.521, 2.837, 0.545], [4.316, 5.367, 5.3], [10.963, 6.4, 8.698]]}}, "structure_relaxed_by_dft": {"cubic_cell_side_angstrom": 10.924, "positions_angstrom": {"Al": [[4.533, 3.515, 8.089], [5.84, 9.702, 7.376], [2.346, 2.727, 9.911]], "Hf": [[1.475, 6.553, 1.485], [5.461, 10.404, 1.09], [3.52, 8.66, 9.847], [3.926, 5.716, 3.476], [3.029, 10.904, 7.396], [4.362, 5.591, 10.906], [8.829, 1.558, 1.231], [6.975, 1.525, 9.134], [6.949, 2.205, 5.918], [10.515, 3.695, 10.571], [2.111, 8.656, 4.476], [9.988, 6.934, 10.388], [10.312, 9.653, 1.997], [0.33, 5.497, 4.831], [7.285, 4.428, 0.688], [1.472, 5.076, 8.06], [3.424, 3.214, 5.397], [1.201, 3.542, 2.468], [4.392, 6.516, 6.961], [2.474, 0.072, 2.182], [5.203, 9.001, 4.672], [7.71, 10.753, 3.714], [7.404, 4.947, 8.451], [7.003, 7.59, 2.055], [7.901, 7.389, 5.626], [8.864, 4.326, 3.488], [7.891, 9.367, 10.101], [8.631, 10.41, 7.02], [5.624, 2.401, 2.524]], "La": [[0.141, 0.054, 9.606], [0.412, 8.281, 7.382], [0.244, 1.094, 5.071]], "O": [[10.615, 10.872, 7.148], [0.899, 10.681, 0.983], [4.537, 9.885, 8.582], [7.006, 0.715, 1.877], [7.325, 9.104, 8.199], [9.318, 8.652, 6.211], [4.275, 1.092, 1.797], [5.526, 4.961, 7.78], [6.073, 9.509, 2.855], [2.863, 7.062, 0.114], [9.11, 10.449, 0.555], [7.967, 5.697, 2.124], [0.871, 3.404, 9.077], [0.039, 7.95, 1.043], [2.497, 7.189, 3.05], [6.151, 8.632, 0.407], [10.013, 3.345, 1.657], [3.809, 7.592, 5.056], [0.362, 4.629, 6.577], [6.512, 7.29, 4.086], [2.45, 1.52, 6.046], [10.587, 3.397, 4.172], [2.801, 4.918, 1.77], [2.449, 6.737, 7.398], [7.695, 2.648, 10.712], [2.448, 1.221, 8.998], [1.998, 9.441, 8.829], [4.614, 10.297, 6.138], [9.856, 8.721, 9.405], [3.413, 4.183, 9.714], [6.476, 0.002, 10.363], [8.895, 4.987, 10.083], [5.191, 2.3, 9.125], [3.037, 4.001, 7.235], [5.063, 2.672, 6.463], [7.619, 3.08, 2.334], [0.733, 7.387, 5.182], [2.137, 4.496, 4.274], [5.398, 3.857, 1.061], [5.776, 7.955, 6.583], [5.163, 6.406, 1.891], [6.248, 1.275, 4.229], [8.03, 6.281, 7.261], [0.869, 9.943, 3.44], [7.676, 3.055, 7.802], [7.662, 3.721, 4.91], [8.584, 8.92, 2.897], [3.529, 9.855, 3.537], [9.528, 0.563, 2.94], [0.411, 5.469, 0.148], [1.946, 9.74, 6.15], [6.321, 5.458, 10.195], [8.675, 0.209, 8.954], [10.048, 1.788, 10.571], [0.237, 5.446, 2.76], [1.794, 1.737, 3.188], [6.719, 0.513, 7.291], [8.292, 7.598, 0.286], [3.552, 9.839, 0.61], [4.444, 3.513, 3.613], [9.207, 6.01, 4.681], [8.618, 0.854, 5.431], [4.466, 6.99, 9.161], [7.151, 9.59, 5.342], [1.517, 2.839, 0.559], [4.4, 5.219, 5.383], [0.054, 6.377, 8.706]]}}, "run_times": ["melt and quench on the learned potential PET-MAD-S 1.6 (with VASP's single points, to correct its pressure), 6 runs (97 to 102 atoms): 6,976 to 9,475 s each on 4 vCPUs (AMD EPYC).", "r²SCAN+rVV10 relaxation in VASP, 6 runs (97 to 102 atoms): 514 to 1,126 s each on 16 vCPUs (AMD EPYC).", "r²SCAN response to a field in VASP, 4 runs (97 to 102 atoms): 1,814 to 3,745 s each on 16 vCPUs (AMD EPYC).", "r²SCAN+rVV10 force constants in VASP, 4 runs (97 to 102 atoms): 679 to 1,769 s each on 16 vCPUs (AMD EPYC).", "r²SCAN+rVV10 elastic constants in VASP, 6 runs (97 to 102 atoms): 1,556 to 3,986 s each on 16 vCPUs (AMD EPYC).", "HSE06 levels in VASP, 4 runs (97 to 102 atoms): 255 to 459 s each on 16 vCPUs (AMD EPYC).", "r²SCAN optical spectrum in VASP, 4 runs (97 to 102 atoms): 718 to 1,107 s each on 16 vCPUs (AMD EPYC)."]}